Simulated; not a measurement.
{"formula": "DyOF", "space_group": "R-3m", "property": "point defect", "of": {"defect": "interstitial O"}, "method": {"name": "r²SCAN supercell at one k-point, searched from several starting structures in PBEsol, corrected for its size, and set against HSE06's band edges", "program": "VASP 6.6.1, with our DFT code for the band edges and the permittivity, and pydefect 0.10.1 for the correction"}, "notes": ["Charges from +2 to −2 were calculated, in a supercell of 66 atoms whose images lie 10.0 Å apart. There, at one mean-value k-point, away from Γ, VASP relaxed 25 defect structures with PBEsol, and then, with r²SCAN, the best at each charge that the defect held. A relaxation stops, often at its first step in the second functional, once it is predicted to gain under 4 meV more in the first or 8 meV in the second, and that gain is counted. One that runs out of steps may have up to 50 meV left. The size correction (after Kumagai and Oba) uses a static permittivity of 11.8 to 12.5 by axis.", "Each charge's spin was chosen at a k-point that splits degenerate levels, and in PBEsol unless another came close there, so a higher one may be the true one. Only its likeliest places were calculated, so a lower one may have been missed. Only the nearest neighbours are listed, so longer bonds may be left out.", "The remaining notes are on the crystal's structure and ground state.", "Dy is calculated as trivalent, with its 4f electrons held in the core, so their moment and levels are left out. Its PAW file is pslibrary's, regenerated with an added f projector that was set by agreement with VASP.", "The gap in r²SCAN is usually too narrow, but the 4f levels that are left out, above all Pr's and Tb's, can really lie inside a wide gap, and make the real one narrower still."], "caution": "Some of these results are doubtful; see the notes after them.", "structure": {"cell": {"a": 3.789, "c": 18.845}, "sites": [["Dy", "6c", 0, 0, 0.2417], ["O", "6c", 0, 0, 0.1213], ["F", "6c", 0, 0, 0.3696]], "relaxed_in": "r²SCAN", "starting_structure": "a calculated one from the Materials Project"}, "values": {"stable_charges": null, "transition_levels": null, "formation_energy_with_fermi_level_at_valence_band_top_eV": null, "formation_energy_with_fermi_level_in_mid_gap_eV": null}, "ground_state": {"method": "r²SCAN", "program": "our DFT code", "energy_above_hull_meV_per_atom": 0, "magnetic_order_without_4f_moments": "none"}, "notes_on_the_results": {"notes": ["The band edges are HSE06's, by our DFT code, 6.7 eV apart. Aligned by the mean electrostatic potential, HSE06's valence-band top lies 0.73 eV below r²SCAN's, and its conduction-band bottom 0.37 eV above r²SCAN's, whose gap is 5.56 eV with the supercell's settings. The 4f electrons of Dy are held in the core, so any band edge, level or trapping that they would bring is left out. Unless it is said below, a deep level stays put while those edges move, so its depth changes by that edge's shift.", "The defect's levels aren't settled, since at a charge of +2 a run didn't finish or didn't settle.", "The study goes on without counting those runs of the defect, so none of the numbers below is settled. As the Fermi level rises through the gap, the defect's charge goes from +2 to +1, then 0, then −1, then −2. (+2/+1) lies 0.92 eV above the valence-band top and 5.74 eV below the conduction-band bottom. (+1/0) lies 1.09 eV above the valence-band top and 5.57 eV below the conduction-band bottom. (0/−1) lies 2.46 eV above the valence-band top and 4.20 eV below the conduction-band bottom. (−1/−2) lies 2.63 eV above the valence-band top and 4.03 eV below the conduction-band bottom.", "At a charge of −2, it has 6 Dy at 2.44 Å, 6 O at 2.52 Å and 2 F at 2.57 Å. At a charge of −1, with one unpaired electron and 60% of the atoms' spin on one O, it has 6 O at 2.37 to 2.50 Å, 6 Dy at 2.51 to 2.54 Å and 2 F at 2.56 Å. At a charge of 0, it has 1 O at 1.46 Å. At a charge of +1, with one unpaired electron and 76% of the atoms' spin on two O, it has 1 O at 1.43 Å. At a charge of +2, it has 2 O at 1.46 Å.", "Formation energy, not settled: 1.11 eV with the Fermi level in mid-gap (0.68 eV at the valence-band top and −5.55 eV at the conduction-band bottom), under the conditions of growth that favour the defect most, with a chemical potential, counted from the element at 0 K, of −1.10 eV for O, in equilibrium with O₂ gas at 1000 K and 1 bar. Under the conditions that favour it least, it costs 5.59 eV more. Where the energy is below zero, the defect would form until it had moved the Fermi level.", "At a charge of −1 the defect can capture an electron from the conduction-band bottom, which frees 4.03 eV. Its luminescence isn't settled, since its levels aren't, so these numbers are only for information. The atoms then move, by 3.2 amu^½ Å in mass-weighted distance, and give 1.46 eV to phonons, so the emission peaks at 2.57 eV. Of that relaxation, 0.46 eV is the correction for the cell's size, mostly for the ions' polarisation beyond it. The motion and its forces are only those within the cell. By the forces that set off that motion, the phonons' mean energy is 54 meV, and so the Huang–Rhys factor is 27. That makes the band 0.66 eV wide at half its height in the cold, and 0.75 eV at 300 K. The two states' parabolas cross 1.1 eV up, which is the classical barrier to capture without light. Any error in HSE06's gap passes into these energies.", "At a charge of +2 at least one starting structure didn't settle, or rearranged the whole cell, and is left out."], "on_the_method": {"known_error": "This sort of defect wasn't checked systematically, but donors' levels deeper than 0.1 eV were 0.4 eV from measured ones on average, and anion vacancies' 0.6 eV; formation energies were 0.5 eV off for Schottky and Frenkel pairs, nearly all in halides, and a like calculation of neutral oxygen vacancies was 0.8 eV off."}}, "run_times": {"this_property": ["Our DFT code, r²SCAN single point (6 atoms, 108 k-points): 5 s on 4 vCPUs (Intel Xeon).", "Our DFT code, HSE06 single point with band energies (6 atoms, 64 k-points, bands at 2 k-points): 18 s on 16 vCPUs (AMD EPYC).", "Our DFT code, r²SCAN single point with band energies (6 atoms, 256 k-points, bands at 4 k-points): 9 s on 4 vCPUs (AMD EPYC).", "Our DFT code, r²SCAN DFPT Γ-point phonons, permittivity and Born charges with their ground state (6 atoms, 108 k-points): 36 s on 4 vCPUs (AMD EPYC 9R45).", "pydefect, finite-size charge corrections, 20 runs: 2 to 3 s each on 4 vCPUs, summing to 42 s.", "Its runs, timed or not, include those on the perfect crystal, and any on an element, but not those behind its hull of competing phases."]}}